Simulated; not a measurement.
{"formula": "Ca2In3PaTe6", "space_group": "C2/m", "property": "electric field gradients and quadrupole couplings", "method": {"name": "r²SCAN+rVV10", "program": "dft", "known_error": "In our tests on 74 crystals, 83 quadrupole couplings of various elements lay typically 10% from the measured ones, and within 25% four times in five, though small ones can be far off."}, "notes": ["The gradients are for atoms at rest. Vzz is the tensor's principal value of largest size. A coupling is the size of eQVzz/h, for the isotope's tabulated quadrupole moment Q (Stone, IAEA, INDC(NDS)-0833, 2021). A site's number counts its element's sites in the structure's order.", "Spin–orbit coupling is left out, which can move the gradients at and beside In, Pa and Te. In our tests it moved some heavy elements' by next to nothing, and Bi's in Bi₂Se₃ by over half.", "The remaining notes are on the crystal's structure and ground state.", "Few compounds of Pa have been made, so a missing competing phase is likelier than usual."], "caution": "Some of these results are doubtful; see the notes after them.", "values": {"sites": {"Ca": {"Vzz_1e21_V_per_m2": -0.24, "asymmetry": 0.33, "isotope": "43Ca", "quadrupole_coupling_size_MHz": 0.241, "highest_NQR_line_MHz": 0.051}, "In1": {"Vzz_1e21_V_per_m2": 3.3, "asymmetry": 0.2, "Vzz_axis": "towards a neighbouring Te", "isotope": "115In", "quadrupole_coupling_size_MHz": 61.6, "highest_NQR_line_MHz": 10.2}, "In2": {"Vzz_1e21_V_per_m2": -1.49, "asymmetry": 0.36, "Vzz_axis": "towards a neighbouring Te", "isotope": "115In", "quadrupole_coupling_size_MHz": 27.9, "highest_NQR_line_MHz": 4.59}, "Pa": {"Vzz_1e21_V_per_m2": null}, "Te1": {"Vzz_1e21_V_per_m2": 6.51, "asymmetry": 0.76}, "Te2": {"Vzz_1e21_V_per_m2": 6.39, "asymmetry": 0.98}}}, "structure": {"cell": {"a": 7.686, "b": 13.259, "c": 8.357, "beta": 107.58}, "sites": [["Ca", "4g", 0, 0.1658, 0], ["In", "2c", 0, 0, 0.5], ["In", "4h", 0, 0.331, 0.5], ["Pa", "2b", 0, 0.5, 0], ["Te", "4i", 0.2613, 0, 0.2308], ["Te", "8j", 0.2325, 0.342, 0.2231]], "relaxed_in": "r²SCAN+rVV10", "starting_structure": "a calculated one from the Alexandria database"}, "ground_state": {"method": "r²SCAN+rVV10", "program": "dft", "energy_above_hull_meV_per_atom": 59, "magnetic_order": "none"}, "notes_on_the_results": {"notes": ["In 10²¹ V/m², Vzz comes out as −7.2 (asymmetry 0.79) at Pa. That isn't given as a value, since the f shell may be partly filled, and this calculation can't be relied on for which of its orbitals are filled.", "By Löwdin's projections, In1's p orbital along the axis of Vzz holds 0.35 electrons, and the two across it 0.39 each on average; In2's p orbital along the axis of Vzz holds 0.40 electrons, and the two across it 0.37 each on average. These counts move charge from anions to cations, so they compare only between sites with like neighbours, and to about 0.03 electron. In our tests an imbalance of under 0.2 electron followed the gradient poorly.", "Where the asymmetry is near 1, Vzz's sign and axis say little.", "The remaining notes are on the crystal's structure and ground state.", "In r²SCAN+rVV10, a gap as narrow as this crystal's is often half the real one, or less."]}, "run_times": {"this_property": ["r²SCAN+rVV10 single point with electric field gradients (12 atoms, 100 k-points): 12 s on 16 vCPUs (Intel Xeon).", "r²SCAN+rVV10 single point (12 atoms, 100 k-points): 29 s on 16 vCPUs (Intel Xeon).", "Together these used 11 vCPU-minutes."]}}